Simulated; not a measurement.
{"formula": "MnSiO3", "space_group": "P2_1/c", "property": "magnetic ordering temperature, exchange couplings and magnons", "method": {"name": "r²SCAN+U (U = 1.7 eV on Mn) fit to collinear orders' energies, with a classical Monte Carlo", "program": "The DFT code and UppASD 6.0.2", "known_error": "On oxides and fluorides with a U it was mostly too low, and came within a quarter of the measured ordering temperature for 7 of 9 in our first test but only 1 of 11 in a second, where it gave 0.1 to 2 times the measured one, and it was far too high for a ferromagnetic iodide."}, "notes": ["The couplings are from the energies of collinear orders, with the relaxed crystal held. 24 runs were made, in cells of up to 80 atoms. The k-meshes have 12 to 20 points.", "The magnons are from linear spin-wave theory without anisotropy.", "The Curie–Weiss temperature is much rougher than an ordering temperature, and can have the wrong sign where couplings compete.", "A coupling's neighbours are the number of such pairs that an atom of its first site has, on average.", "With the same couplings, quantum spins S would have mean-field and Curie–Weiss temperatures (S + 1)/S times as large as these classical ones.", "With a U the couplings and magnons may still be too strong. Classical spins order too low, which can hide that in the temperature.", "An element's sites are numbered as they come in the structure.", "The remaining notes are on the crystal's structure and ground state.", "The measured crystal that matches it was made under high pressure, and may be only metastable at normal pressure.", "In our tests on oxides of divalent Mn or Ni, the gap in r²SCAN with a U was mostly too narrow, by up to 1.8 eV.", "r²SCAN+U can choose the wrong magnetic order, or give one to a crystal that really has none."], "caution": "Some of these results are doubtful; see the notes after them.", "structure": {"cell": {"a": 9.616, "b": 9.234, "c": 5.318, "beta": 102.89}, "sites": [["Mn", "4e", 0.2481, 0.0122, 0.4797], ["Mn", "4e", 0.249, 0.649, 0.4836], ["Si", "4e", 0.0505, 0.1653, 0.8004], ["Si", "4e", 0.4552, 0.1628, 0.2414], ["O", "4e", 0.1013, 0.213, 0.1081], ["O", "4e", 0.1225, 0.6593, 0.77], ["O", "4e", 0.1297, 0.0182, 0.7548], ["O", "4e", 0.3722, 0.6615, 0.1945], ["O", "4e", 0.3801, 0.0071, 0.2187], ["O", "4e", 0.3968, 0.2404, 0.4792]], "relaxed_in": "r²SCAN+U (U = 1.7 eV on Mn)", "starting_structure": "a measured one from the Crystallography Open Database"}, "values": {"neel_temperature_K": 26, "mean_field_temperature_K": 65, "curie_weiss_temperature_K": -68, "model_keeps_the_order": true, "magnon_bandwidth_meV": 7.4, "fastest_magnon_speed_km_per_s": 2.5, "slowest_magnon_speed_km_per_s": 0.9, "mean_spins_with_what_they_induce_μB": {"Mn1": 5.0, "Mn2": 5.0}, "chief_couplings": [{"pair": "Mn1–Mn2", "distance_Å": 3.03, "neighbours": 1, "spins": "opposed", "J_meV": -8.3}, {"pair": "Mn1–Mn2", "distance_Å": 3.06, "neighbours": 1, "spins": "opposed", "J_meV": -6.4}, {"pair": "Mn1–Mn2", "distance_Å": 3.35, "neighbours": 1, "spins": "parallel", "J_meV": -0.41}, {"pair": "Mn1–Mn2", "distance_Å": 5.75, "neighbours": 1, "spins": "opposed", "J_meV": -0.36}, {"pair": "Mn2–Mn2", "distance_Å": 3.25, "neighbours": 2, "spins": "opposed", "J_meV": -1.4}, {"pair": "Mn2–Mn2", "distance_Å": 5.52, "neighbours": 1, "spins": "opposed", "J_meV": -0.44}, {"pair": "Mn2–Mn2", "distance_Å": 5.56, "neighbours": 1, "spins": "opposed", "J_meV": -0.8}]}, "measured": ["Measured on MnSiO3 (triclinic, P-1): Curie-Weiss temperature -45 K.", "Measured on MnSiO3 (rhodonite, P-1): Néel temperature 7 K."], "ground_state": {"method": "r²SCAN+U", "program": "dft", "energy_above_hull_meV_per_atom": 0, "magnetic_order": "antiferromagnetic"}, "notes_on_the_results": {"notes": ["They are fitted to E = −Σ J e·e over pairs of unit vectors, so a positive J favours parallel spins. There are 16 couplings, out to 5.8 Å, which take in those of longer bonds. Of the couplings, 9 are too small to tell from none, and taken as none. The fit misses the energies by 0.19 meV per spin, where those energies span 17 meV per spin. With only 7 of the couplings it misses by 0.36, so the others may be standing in for something else, and the results are rough.", "All of one atom's couplings add up to: Mn1 +14.7, Mn2 +18.6 meV. In such a sum each counts as positive where it favours this order. In the model, parallel spins lie 17 meV per spin above this order, with the structure held.", "In the model this order is stable against every small turn, so no spiral, canting or other order lies lower."]}, "run_times": {"this_property": ["r²SCAN+U single point, 24 runs (spin-polarised): from 10 s (40 atoms, 20 k-points) to 59 s (80 atoms, 12 k-points) on 16 vCPUs (AMD EPYC), summing to 8.5 min.", "UppASD, classical Heisenberg Monte Carlo temperature scan with the model's ground state and spin waves (8 spins and 24 couplings per cell, supercells of some thousands of spins): 38 s on 16 vCPUs (AMD EPYC).", "Together these used 2.4 vCPU-hours."]}}